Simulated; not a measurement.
{"formula": "NaVO2F2", "space_group": "P2_1", "property": "point defect", "of": {"defect": "F on O's site", "site": ["O", "2a", 0.4065, 0.5116, 0.8598]}, "method": {"name": "HSE06 supercell at one k-point, with the atoms held where r²SCAN left them after a search in PBEsol, and corrected for its size", "program": "VASP 6.6.1, with our DFT code for the band gap and the permittivities, and pydefect 0.10.1 for the correction"}, "notes": ["Charges from +1 to −1 were calculated, in a supercell of 72 atoms whose images lie 9.5 Å apart. There, at one mean-value k-point, away from Γ, VASP relaxed eleven defect structures with PBEsol, and then, with r²SCAN, the best at each charge that the defect held. A relaxation stops, often at its first step in the second functional, once it is predicted to gain under 4 meV more in the first or 8 meV in the second, and that gain is counted. One that runs out of steps may have up to 50 meV left. The size correction (after Kumagai and Oba) uses a static permittivity of 6 to 23 by axis. Of two sites it is on the one that is lowest at a charge of +1, by 0.22 eV in PBEsol. Its other charges were started only there, and on another site its levels may differ.", "Only the nearest neighbours are listed, so longer bonds may be left out.", "In such a compound of V, HSE06's gap may be too wide as well as too narrow, and the levels' depths err with it.", "The remaining notes are on the crystal's structure and ground state.", "In a chromate or an alkali metal's vanadate, the gap in r²SCAN can be too wide, as four were by 15 to 23% in our tests."], "caution": "Some of these results are doubtful; see the notes after them.", "values": {"host_band_gap_eV": 3.86, "stable_charges": [1, 0], "further_charges_may_be_stable": true, "transition_levels": [{"charges": "+1/0", "above_valence_band_eV": 2.65, "below_conduction_band_eV": 1.21}]}, "structure": {"cell": {"a": 6.38, "b": 3.532, "c": 7.151, "beta": 109.55}, "sites": [["Na", "2a", 0.1294, 0, 0.2143], ["V", "2a", 0.3638, 0.0394, 0.7854], ["O", "2a", 0.2162, 0.0427, 0.5582], ["O", "2a", 0.4065, 0.5116, 0.8598], ["F", "2a", 0.1237, 0.9988, 0.8873], ["F", "2a", 0.3587, 0.4985, 0.2423]], "relaxed_in": "r²SCAN", "starting_structure": "a measured one from the Crystallography Open Database"}, "ground_state": {"method": "r²SCAN", "program": "our DFT code", "energy_above_hull_meV_per_atom": 0, "magnetic_order": "none"}, "notes_on_the_results": {"notes": ["VASP then ran HSE06 on two of the defect's structures and on the perfect cell, with the atoms held. Those are the states that were stable in r²SCAN or might become so, and the hybrid hasn't tested any other charge. The valence-band top is the perfect cell's highest level, moved by r²SCAN's step from its k-point to the true top, and the gap of 3.9 eV is HSE06's by our DFT code.", "As the Fermi level rises through the gap, the defect's charge goes from +1 to 0. (+1/0) lies 2.65 eV above the valence-band top and 1.21 eV below the conduction-band bottom. No negative state was found to be stable in the gap (but no starting structure put a second electron into the first one's distortion).", "Counting from the valence-band top, the study from r²SCAN's energies, in the same gap, has (+1/0) at 2.61 eV. That study's energy at a charge of 0 isn't plain r²SCAN's, whose self-interaction tends to spread a carrier. The trapped electron's energy is taken from its orbital, as calculated in the same structure without that carrier.", "At a charge of +1, it has 2 V at 1.98 Å, where O had 2 V at 1.74 to 1.93 Å. At a charge of 0, with one unpaired electron and 71% of the atoms' spin on one V, it has 2 V at 1.96 Å, where O had 2 V at 1.74 to 1.93 Å.", "At a charge of 0, HSE06 leaves a force of 1.0 eV/Å, net of any in the perfect cell, on an atom, so that state might gain up to some tenths of an eV by relaxing. With self-interaction taken out, the study in r²SCAN traps an electron 1.25 eV from the conduction-band bottom, at a charge of 0. Methods can differ by half an eV or more on such a carrier, even on one structure.", "At a charge of −1 the extra electrons spread widely from each of the search's usual starting structures that settled in PBEsol, whose conduction band lies too low. So four distorted starting structures were relaxed again at a k-point where that band lies 0.07 eV higher. None gave a settled structure with those electrons localised in the gap. A DX centre isn't ruled out."], "on_the_method": {"known_error": "This sort of defect wasn't checked systematically, but donors' levels deeper than 0.1 eV were 0.3 eV from measured ones on average, and anion vacancies' 0.5 eV."}}, "run_times": {"this_property": ["Our DFT code, r²SCAN single point (12 atoms, 60 k-points): 9 s on 4 vCPUs (AMD EPYC).", "Our DFT code, HSE06 single point with band energies (12 atoms, 60 k-points, bands at 4 k-points): 59 s on 16 vCPUs (AMD EPYC).", "Our DFT code, r²SCAN single point with band energies (12 atoms, 128 k-points, bands at 4 k-points): 13 s on 4 vCPUs (AMD EPYC).", "Our DFT code, r²SCAN DFPT Γ-point phonons, permittivity and Born charges with their ground state (12 atoms, 60 k-points, further k-points of its own for the field's response): 30 s on 16 vCPUs (AMD EPYC).", "pydefect, finite-size charge corrections, 14 runs: 2 to 4 s each on 4 vCPUs (AMD EPYC), summing to 43 s.", "Its runs, timed or not, include those on the perfect crystal, and the semilocal search for the defect's structures."]}}